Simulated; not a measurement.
{"formula": "La2GeTe", "space_group": "Pmmn", "property": "orbital make-up of the electronic states", "method": {"name": "r²SCAN+rVV10, with Löwdin's projections of the states", "program": "our DFT code", "known_error": "In our tests on 61 crystals, our DFT code and VASP agreed within 0.05 eV on a centre and 1 point on a share nine times in ten, but another choice of orbitals often changes a share by 10 to 60% of itself, and typically moves a centre by 0.1 eV, or by 0.3 for an early metal's d and 0.7 for a metal's p."}, "notes": ["Our DFT code projects the states on free atoms' orbitals, made orthogonal by Löwdin's method, and our own script averages over energy, so counts and shares are approximate.", "A shell's centre is the mean energy of the middle 80% of its filled states, over all its element's atoms, and its marks are the means around their 10% and 90% points. Its count includes its share of the bonds, so a formally empty shell has one too.", "Energies are from the Fermi level, and states are counted down to −12 eV, or −17 for La 5d, Ge 4s, Ge 4p, Te 5s and Te 5p. A shell may have gaps between its marks, so its centre is a mean and needn't be a level. Weight in a distant band can pull a mark far out, and the centre too.", "Densities of states are of both spins, and are converged to about 5%, except beside narrow peaks and in dips. Those at the Fermi level are averaged over about 0.1 eV, so beside a steep edge they take in its tail.", "The rest of the states lies in shells that aren't named, such as most elements' outer s, or in no orbital, as between the atoms. Most metals' empty p shells aren't projected on, so their neighbours' counts and shares take in part of that weight.", "The d shell of La is wide enough to take in part of the neighbours' states, so its weight in the filled states and at the Fermi level can be too high.", "The f shell of La is empty in the free atom, so its count is mixed in from other states, and its weight in the filled states and at the Fermi level depends much on the projection.", "These states are calculated without spin–orbit coupling, which would split Te 5p."], "caution": "The crystal's structure or ground state is in some doubt; see the notes after the results.", "structure": {"origin_choice": 2, "cell": {"a": 4.473, "b": 6.375, "c": 9.131}, "sites": [["La", "2a", 0.25, 0.25, 0.109], ["La", "2a", 0.25, 0.25, 0.6498], ["Ge", "2b", 0.25, 0.75, 0.1265], ["Te", "2b", 0.25, 0.75, 0.6201]], "relaxed_in": "r²SCAN+rVV10", "starting_structure": "a calculated one from the Alexandria database"}, "values": {"filled_shells": {"La 5d": {"electrons_per_atom": 2.0, "centre_eV": null, "lower_mark_eV": null, "upper_mark_eV": -0.4}, "La 4f": {"electrons_per_atom": 0.1, "centre_eV": -1.25, "lower_mark_eV": -4.3, "upper_mark_eV": -0.2}, "Ge 4s": {"electrons_per_atom": 1.4, "centre_eV": -7.04, "lower_mark_eV": -7.3, "upper_mark_eV": -6.6}, "Ge 4p": {"electrons_per_atom": 3.1, "centre_eV": -0.77, "lower_mark_eV": -2.0, "upper_mark_eV": -0.3}, "Te 5s": {"electrons_per_atom": 1.6, "centre_eV": -11.29, "lower_mark_eV": -11.5, "upper_mark_eV": -11.1}, "Te 5p": {"electrons_per_atom": 4.5, "centre_eV": -3.03, "lower_mark_eV": -3.8, "upper_mark_eV": -2.1}}, "states_at_the_fermi_level_per_eV_per_atom": 0.094, "mean_states_per_eV_per_atom_in_ranges_from_the_fermi_level": {"−1.5 to 0 eV": 0.98, "−0.3 to 0 eV": 0.47, "0 to 0.3 eV": 0.08, "0 to 1.5 eV": 0.34}, "shares_at_the_fermi_level_percent": {"Ge 4p": 41, "La 5d": 38, "La 4f": 9, "Te 5p": 8, "the rest": 3}, "states_at_the_fermi_level_per_eV_per_atom_of_its_element": {"La 5d": 0.072, "La 4f": 0.018, "Ge 4s": 0.0, "Ge 4p": 0.16, "Te 5s": 0.0, "Te 5p": 0.029}}, "ground_state": {"method": "r²SCAN+rVV10", "program": "our DFT code", "energy_above_hull_meV_per_atom": 18, "magnetic_order": "none"}, "notes_on_the_results": {"notes": ["Part of La 5d lies far down, among the s bands, which pull its lower mark down to −7.1 eV, and can pull its centre too, which comes out at −1.95 eV, so neither is given as a value.", "Within 1.5 eV of the Fermi level the density of states, per eV and atom and averaged over about 0.1 eV, is highest (2.00) at −0.60 eV. It stays above half of that from −0.93 to −0.28 eV. Within 1.5 eV of the Fermi level it is lowest (0.057) at +0.05 eV.", "The remaining notes are on the crystal's structure and ground state.", "The crystal lies 18 meV per atom above another structure of this formula, one from Alexandria in space group R-3m.", "The ground state's bands, in r²SCAN+rVV10, touch or overlap only slightly, and that functional can close a real gap."]}, "run_times": {"this_property": ["Our DFT code, r²SCAN+rVV10 single point with density of states (8 atoms, 192 k-points, 1,320-point k-mesh for the density of states): 41 s on 16 vCPUs (Intel Xeon)."]}}